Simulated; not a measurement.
{"formula": "Cu2As2O7", "space_group": "C2/m", "property": "a calculation that gave no result", "of": {"calculation": "magnetocrystalline anisotropy", "settings": {"functional": "r2SCAN", "self-consistent": false}}, "method": {"name": "magnetocrystalline anisotropy, for the crystal as relaxed in r²SCAN", "program": "dft"}, "notes": ["The remaining notes are on the crystal's structure and ground state.", "A real form can lie above another if it is made at high pressure or temperature. DFT can also misrank two forms, as r²SCAN puts rutile above anatase, and hcp Co above bcc.", "r²SCAN can choose the wrong magnetic order, or give one to a crystal that really has none."], "caution": "The crystal's structure or ground state is in some doubt; see the notes after the results.", "structure": {"cell": {"a": 7.231, "b": 8.247, "c": 4.89, "beta": 111.35}, "sites": [["Cu", "4g", 0, 0.3136, 0], ["As", "4i", 0.2061, 0, 0.4049], ["O", "2c", 0, 0, 0.5], ["O", "4i", 0.3982, 0, 0.7334], ["O", "8j", 0.2072, 0.1676, 0.2158]], "relaxed_in": "r²SCAN", "starting_structure": "a measured one from the Crystallography Open Database"}, "ground_state": {"method": "r²SCAN", "program": "dft", "energy_above_hull_meV_per_atom": 12, "magnetic_order": "antiferromagnetic"}, "notes_on_the_results": {"notes": ["The anisotropy is not settled, since second variation couldn't be solved, and self-consistent runs alone aren't made for an order of so low a symmetry. The finest k-mesh has 40 points, with a smearing of 0.05 eV.", "The remaining notes are on the crystal's structure and ground state.", "Another structure of this formula, a measured one (COD 4505377) in space group C2/c, lies 10 meV per atom below the crystal.", "Without a U, the gap in r²SCAN of a compound with moments on an open d shell can be several times too narrow."]}, "run_times": {"this_calculation": ["r²SCAN single point with force-theorem magnetic anisotropy, stopped by an error (22 atoms, 40 k-points, spin-polarised): 42 s on 16 vCPUs (Intel Xeon).", "r²SCAN single point (22 atoms, 40 k-points, spin-polarised): 34 s on 4 vCPUs (AMD EPYC).", "pymatgen, Ewald sums of magnetic dipoles: 1 s on 4 vCPUs (AMD EPYC).", "Together these used 14 vCPU-minutes."]}}